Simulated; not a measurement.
{"formula": "NaIrF6", "space_group": "R-3", "property": "band gap", "method": {"name": "HSE06, without phonons or spin–orbit coupling", "program": "dft", "known_error": "In our one test on a magnet of a 4d or 5d metal HSE06's gap was about 2 eV wider than the measured one, and in 44 magnetic insulators of 3d metals it missed by 0.7 eV on average."}, "notes": ["Whether the gap is direct is judged in the zone of the magnetic cell, which is twice as large as the crystal's primitive cell and folds its bands.", "Spin–orbit coupling, which is left out, may change this gap.", "The remaining notes are on the crystal's structure and ground state.", "The magnetic orders were compared without spin–orbit coupling, which is strong on Ir, and can change which is lowest.", "r²SCAN can choose the wrong magnetic order, or give one to a crystal that really has none."], "caution": "The crystal's structure or ground state is in some doubt; see the notes after the results.", "values": {"band_gap_eV": 1.99, "gap_type": "direct", "least_direct_gap_eV": 1.99, "band_gap_with_spin_orbit_eV": null}, "structure": {"cell": {"a": 5.196, "c": 14.889}, "sites": [["Na", "3a", 0, 0, 0], ["Ir", "3b", 0, 0, 0.5], ["F", "18f", 0.037, 0.3751, 0.2413]], "relaxed_in": "r²SCAN", "starting_structure": "a calculated one, made by putting other elements into a structure from the Materials Project or the Crystallography Open Database and relaxing it with the learned potential PET-OMat"}, "ground_state": {"method": "r²SCAN", "program": "dft", "energy_above_hull_meV_per_atom": 0, "band_gap_eV": 0.47, "band_gap_with_spin_orbit_eV": 0.52, "magnetic_order": "antiferromagnetic", "kind_of_order_is_decided_in_this_method": false}, "notes_on_the_results": {"notes": ["HSE06 with spin–orbit coupling isn't set up here for magnets. The change that the coupling makes in r²SCAN would leave a gap of 2.04 eV, but what it does to this partly filled shell there needn't hold in HSE06.", "The remaining notes are on the crystal's structure and ground state.", "The magnetic order is undecided, since the lowest states are too close to rank with confidence.", "A distortion to a lower symmetry strains the crystal by up to 0.8% and shifts atoms by up to 0.03 Å, which is averaged out in the structure that is given.", "By the formula's charges, its Ir has four 5d electrons, and in an octahedron spin–orbit coupling usually leaves such an ion with no moment (J = 0). So the real crystal may well have no moments on Ir, and no order of them. In our tests K₂OsBr₆ and Ba₂YIrO₆ kept their moments even with the coupling, though both are really non-magnetic (Warzanowski et al., doi:10.1103/PhysRevB.108.125120, 2023; and Hammerath et al., arXiv:1707.06027, 2017)."]}, "run_times": {"this_property": ["HSE06 single point with band energies (16 atoms, 36 k-points, bands at 7 k-points, spin-polarised): 78 s on 16 vCPUs (Intel Xeon)."]}}